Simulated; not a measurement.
{"material": "amorphous Si₂N₂O", "defect": "C in place of N", "method": "These results are calculated by density functional theory, in the hybrid HSE06 unless a key names another functional. The film is modelled by 6 periodic cells, with no surface, which were chosen from 32 for a low energy, a wide gap and few dangling bonds. First the learned potential PET-MAD-S 1.6 quenched 1 from the melt at about 60 K/ps, with springs to keep hot anions from pairing; learned NEP potentials quenched 5 from the melt at about 4 K/ps and a chosen density, with springs against gas molecules, and the learned PET-MAD-S 1.6 annealed those. r²SCAN then aged each by keeping whichever of over 100 local disturbances lowered it, and r²SCAN+rVV10 relaxed it to zero stress. Plain r²SCAN then relaxed its atoms once more. Each site is a random N atom of a cell. The film only relaxes about the defect, and isn't melted or annealed with it, so an impurity that was there during growth may be bonded otherwise. Our plane-wave PAW DFT code relaxed each charge at fixed volume and spin, first in r²SCAN (500 eV) from distorted starts and from the neighbouring charges' structures, and then in HSE06 (450 eV) from the best of those, at the k-point (¼, ¼, ¼), with Γ too for the band edges. Spin–orbit coupling and zero-point motion are left out. Charged cells have Kumagai and Oba's correction, and vertical levels that of Gake et al., both in our own code, with the film's dielectric constants from perturbation theory in r²SCAN, at Γ in one to three of its cells.", "known_error": "In our tests, mostly on vacancies, H and main-group guests in oxides and nitrides, a site's thermodynamic level in HSE06 moved by 0.05 eV in VASP at the same structures (root mean square), by 0.2 in a cell four times as large, and by 0.2 with 60% more starts, which moved a mean of six sites by 0.1. Most hardly moved, and a few by 1 eV or more. Those starts moved HSE06's vertical levels by 0.4 eV, and formation energies in both HSE06 and r²SCAN by 0.2, apart from two sites in Si₃N₄. Where we compared them, HSE06's gaps of such cells lay from about 1.5 eV under measured ones (SiO₂ and AlN) to about 1 over (Nb₂O₅), so whether a level near an edge is in a real film's gap isn't settled.", "check_against_measurements": "We found no measured level of an identified defect in an amorphous nitride. In HSE06, eleven vertical levels in amorphous oxides were 0.9 eV from measured absorption, photoemission and detrapping energies (root mean square), which misses our bar of 0.6, though an absorption also has the attraction that these leave out. The error in a change was 1.2 eV, against 2.1 for predicting none. HSE06's thermodynamic levels in two silicate glasses failed against redox potentials in melts: under 80% of pairs were in order, and changes were worse than predicting none. A melt compensates each charge and these cells don't, and the errors follow the defect's charge, by about 1 eV for each unit.", "warnings": ["Some of these results are doubtful; see the notes after them."], "definitions": "A level is the Fermi level at which two relaxed charges are equal in energy, whatever barrier lies between them. A vertical level keeps the atoms of its first charge, and has no attraction between electron and hole. Each method's edges are its own highest filled and lowest empty levels of the same cell with nothing added. They can be tail states, and they and the film's own traps can lie on the miscoordinated atoms that a fast quench leaves. U is the level at which a charge gains an electron less that at which it loses one. It is given only at sites where every carrier is on or beside the defect, so its mean needn't be the difference of the mean levels. A carrier counts as spread if under about half of it lies in a sphere of 15 atoms' volume. So small a cell can't hold a shallow, hydrogen-like state. A state with no unpaired electron is spin-restricted. Each method has its own state of each charge, which is the lowest that it found, except that one with a spread carrier has to be 0.7 eV lower to count, and one with a carrier trapped elsewhere 0.5 eV. Charges that weren't tried can be lower, as the film itself can trap further carriers. A bond is any contact within 0.45 Å of the covalent radii's sum that no third atom bridges at over 80°. Formation energies have the Fermi level at the method's own valence edge, and exchange atoms with graphite and N₂ molecules. They leave out what the glass itself gained, where undoing the defect shows a gain. An atom's spin or share is that in its Voronoi cell.", "charges_tried": ["+2", "+1", "0", "−1"], "site": "5 of 6", "place_angstrom": [6.63, 4.73, 0.22], "bonds_of_the_N_that_was_there_in_r2scan": "Si at 1.64, Si at 1.65 Å", "the_host_cells_atoms_by_number_of_bonds_in_r2scan": {"N": {"2": 1, "3": 41, "4": 2}, "O": {"2": 22}, "Si": {"4": 43, "5": 1}}, "structure_before_relaxing_made_from_the_r2scan_host": {"lattice_angstrom": [[11.337, 0.254, -0.166], [0.25, 10.984, -0.148], [-0.163, -0.148, 10.613]], "positions_angstrom": {"N1": [8.77, 9.13, 2.86], "N2": [8.17, 6.69, 4.06], "N3": [2.21, 6.44, 2.21], "N4": [10.74, 3.15, 1.56], "N5": [10.92, 9.67, 0.27], "N6": [0.51, 2.91, 10.1], "N7": [9.17, 7.46, 9.51], "N8": [11.46, 5.09, 3.51], "N9": [9.17, 4.62, 10.14], "N10": [5.64, 9.97, 2.73], "N11": [2.77, 4.83, 10.33], "N12": [8.68, 7.69, 6.68], "N13": [3.48, 1.18, 2.65], "N14": [6.34, 8.63, 5.38], "N15": [10.79, 10.63, 2.88], "N16": [7.32, 0.22, 6.13], "N17": [9.13, 4.55, 5.44], "N18": [8.39, 0.29, 0.86], "N19": [7.36, 4.24, 8.06], "N20": [2.13, 9.41, 2.17], "N21": [6.39, 2.25, 1.66], "N22": [3.69, 10.61, 0.24], "N23": [2.83, 3.4, 8.26], "N24": [6.66, 5.74, 5.85], "N25": [4.66, 9.15, 8.93], "N26": [-0.02, 8.02, 7.86], "N27": [7.24, 9.33, 8.19], "N28": [7.6, 2.59, 5.81], "N29": [10.2, 1.32, 5.37], "N30": [10.31, 1.21, 9.96], "N31": [4.44, 4.2, 2.03], "N32": [9.78, 2.94, 7.61], "N33": [3.45, 2.3, 0.21], "N34": [5.73, 0.41, 10.11], "N35": [-0.3, 5.66, 1.09], "N36": [4.19, 8.08, 0.94], "N37": [4.15, 10.43, 4.59], "N38": [1.0, 0.55, 1.45], "N39": [5.65, 1.64, 4.31], "N40": [7.08, 4.03, 3.27], "N41": [8.21, 1.09, 3.54], "N42": [3.41, 0.74, 8.56], "N43": [2.04, 3.66, 2.07], "O44": [8.64, 6.83, 1.38], "O45": [0.62, 1.98, 3.82], "O46": [2.84, 9.79, 6.75], "O47": [6.75, 6.8, 8.35], "O48": [4.02, 7.91, 3.65], "O49": [6.67, 9.06, 0.22], "O50": [5.06, 2.29, 6.97], "O51": [0.52, 1.46, 7.72], "O52": [2.27, 8.54, 9.3], "O53": [2.73, 1.44, 6.12], "O54": [5.36, 10.58, 6.89], "O55": [0.43, 7.13, 10.02], "O56": [11.25, 7.84, 2.88], "O57": [0.29, 3.57, 5.98], "O58": [11.05, 6.5, 5.73], "O59": [10.46, 8.98, 5.14], "O60": [1.41, 10.69, 4.75], "O61": [4.72, 5.31, 7.98], "O62": [9.66, 9.9, 8.8], "O63": [2.25, 6.2, 8.05], "O64": [7.69, 2.3, 9.94], "O65": [6.42, 7.59, 2.35], "Si66": [3.5, 2.73, 1.89], "Si67": [10.39, 7.86, 6.36], "Si68": [8.01, 7.57, 2.63], "Si69": [0.58, 3.35, 2.93], "Si70": [7.11, 1.43, 0.35], "Si71": [10.76, 5.04, 5.11], "Si72": [2.3, 3.22, 9.9], "Si73": [8.93, 10.81, 2.35], "Si74": [6.29, 5.47, 7.53], "Si75": [9.74, 10.73, 10.17], "Si76": [7.59, 3.95, 9.79], "Si77": [2.58, -0.01, 1.77], "Si78": [4.69, 0.44, 3.59], "Si79": [3.08, 7.94, 2.29], "Si80": [6.16, 4.05, 1.64], "Si81": [10.33, 8.99, 3.55], "Si82": [6.17, 1.63, 5.98], "Si83": [8.44, 3.68, 6.85], "Si84": [0.15, 1.75, 0.7], "Si85": [1.32, 7.36, 8.69], "Si86": [10.75, 4.36, 0.34], "Si87": [8.49, 1.17, 5.27], "Si88": [0.49, 6.15, 2.53], "Si89": [9.52, 6.41, 0.11], "Si90": [6.78, 9.85, 6.6], "Si91": [10.94, 2.48, 6.42], "Si92": [6.19, 9.74, 9.46], "Si93": [2.82, 10.85, 5.51], "Si94": [10.83, 2.22, 8.73], "Si95": [7.42, 7.27, 5.51], "Si96": [6.92, 2.29, 3.3], "Si97": [4.01, 0.77, 10.15], "Si98": [7.69, 5.04, 4.53], "Si99": [-0.05, 0.58, 4.32], "Si100": [3.54, 8.89, 10.19], "Si101": [3.5, 2.04, 7.45], "Si102": [8.02, 7.8, 8.29], "Si103": [5.09, 9.05, 4.19], "Si104": [0.59, 9.96, 1.65], "Si105": [10.56, 8.5, 9.36], "Si106": [3.0, 5.06, 1.48], "Si107": [4.04, 10.19, 7.76], "Si108": [3.27, 5.05, 8.63], "Si109": [5.71, 8.76, 1.49], "C110": [6.63, 4.73, 0.22]}}, "gap_in_hse06_ev": 4.71, "gap_in_r2scan_ev": 3.81, "levels": [{"charges": "+2/+1", "above_valence_edge_in_hse06_ev": -0.48, "below_conduction_edge_in_hse06_ev": 5.2, "above_valence_edge_in_r2scan_ev": -1.24, "notes_on_hse06": ["Here it lies below the valence edge, so charge +2 is at best metastable."]}, {"charges": "+1/0", "above_valence_edge_in_hse06_ev": 1.73, "below_conduction_edge_in_hse06_ev": 2.98, "above_valence_edge_in_r2scan_ev": 1.11}, {"charges": "0/−1", "above_valence_edge_in_hse06_ev": 3.12, "below_conduction_edge_in_hse06_ev": 1.59, "above_valence_edge_in_r2scan_ev": 2.48}], "vertical_levels": [{"from_charge": "+2", "to_charge": "+1", "above_valence_edge_in_hse06_ev": 3.21, "below_conduction_edge_in_hse06_ev": 1.5}, {"from_charge": "+1", "to_charge": "0", "above_valence_edge_in_hse06_ev": 2.74, "below_conduction_edge_in_hse06_ev": 1.97}, {"from_charge": "0", "to_charge": "+1", "above_valence_edge_in_hse06_ev": 0.7, "below_conduction_edge_in_hse06_ev": 4.01}, {"from_charge": "0", "to_charge": "−1", "above_valence_edge_in_hse06_ev": 3.98, "below_conduction_edge_in_hse06_ev": 0.74}, {"from_charge": "−1", "to_charge": "0", "above_valence_edge_in_hse06_ev": 2.23, "below_conduction_edge_in_hse06_ev": 2.48}], "u_by_charge_in_hse06_ev": {"+1": 2.21, "0": 1.39}, "states_in_hse06": [{"charge": "+2", "unpaired_electrons": 1, "carriers": "on or beside the defect", "formation_energy_in_r2scan_ev": 4.08, "correction_included_in_hse06_ev": 0.94, "bonds_of_the_added_C": "N at 1.48, Si at 1.76, Si at 1.84 Å", "new_bonds_between_anions": ["N21–C110 at 1.48 Å"], "atoms_with_most_spin": [{"atom": "C110", "spin": 0.64}, {"atom": "N21", "spin": 0.23, "from_the_added_atom_angstrom": 1.5, "bonds": "C at 1.48, Si at 1.72, Si at 1.75 Å"}], "other_minima": [{"uncorrected_energy_over_this_in_hse06_ev": 0.17, "unpaired_electrons": 1}, {"uncorrected_energy_over_this_in_hse06_ev": 0.28, "unpaired_electrons": 3, "carriers": "some trapped elsewhere in the film"}], "unpaired_electrons_tried_in_either_method": [1, 3], "starts": {"HSE06": 3, "r²SCAN": 14}, "largest_force_ev_per_angstrom": 0.039, "relaxed_positions_of_atoms_that_moved_over_0.15_angstrom": {"N16": [7.43, 0.13, 6.24], "N21": [6.57, 2.74, 1.09], "N28": [7.57, 2.46, 5.71], "N31": [4.34, 4.2, 2.17], "N40": [6.99, 4.03, 3.46], "O47": [6.83, 6.7, 8.45], "O54": [5.46, 10.71, 6.86], "O64": [7.85, 2.12, 9.62], "Si70": [7.21, 1.44, 0.17], "Si76": [7.76, 3.76, 9.61], "Si80": [6.02, 4.13, 2.0], "Si82": [6.11, 1.38, 6.12], "Si87": [8.57, 1.0, 5.33], "Si96": [7.07, 2.39, 3.96], "C110": [6.75, 4.03, 0.4]}}, {"charge": "+1", "unpaired_electrons": 2, "carriers": "on or beside the defect", "lowest_of_the_charges_tried_at_fermi_levels": "below 1.73 eV", "formation_energy_in_r2scan_ev": 2.84, "correction_included_in_hse06_ev": 0.29, "bonds_of_the_added_C": "Si at 1.82, Si at 1.84 Å", "atoms_with_most_spin": [{"atom": "C110", "spin": 1.67}], "unpaired_electrons_tried_in_either_method": [0, 2], "starts": {"HSE06": 1, "r²SCAN": 15}, "largest_force_ev_per_angstrom": 0.007, "relaxed_positions_of_atoms_that_moved_over_0.15_angstrom": {"Si76": [7.7, 3.94, 9.66], "Si80": [6.1, 4.03, 1.85]}}, {"charge": "0", "unpaired_electrons": 1, "carriers": "on or beside the defect", "lowest_of_the_charges_tried_at_fermi_levels": "above 1.73 eV and below 3.12 eV", "formation_energy_in_r2scan_ev": 3.94, "bonds_of_the_added_C": "Si at 1.77, Si at 1.78 Å", "atoms_with_most_spin": [{"atom": "C110", "spin": 0.77}], "unpaired_electrons_tried_in_either_method": [1], "starts": {"HSE06": 1, "r²SCAN": 12}, "largest_force_ev_per_angstrom": 0.006, "relaxed_positions_of_atoms_that_moved_over_0.15_angstrom": {"C110": [6.63, 4.93, 0.25]}}, {"charge": "−1", "unpaired_electrons": 0, "lowest_of_the_charges_tried_at_fermi_levels": "above 3.12 eV", "formation_energy_in_r2scan_ev": 6.43, "correction_included_in_hse06_ev": 0.27, "bonds_of_the_added_C": "Si at 1.70, Si at 1.72 Å", "unpaired_electrons_tried_in_either_method": [0], "starts": {"HSE06": 1, "r²SCAN": 7}, "largest_force_ev_per_angstrom": 0.045, "relaxed_positions_of_atoms_that_moved_over_0.15_angstrom": {"C110": [6.51, 4.92, 0.15]}}], "notes_on_the_results": {"warnings": ["In Si₃N₄, in both HSE06 and r²SCAN, a longer search lowered a few sites of defects in place of N by 2 eV or more, as the network rebonded about them, so these formation energies are the least settled."]}}